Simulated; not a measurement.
{"formula": "K4Ba2SnP4", "space_group": "Cc", "property": "refractive index and optical absorption", "method": {"name": "r²SCAN+rVV10 by independent particles, moved to HSE06's gap, without excitons, local fields, phonons or spin–orbit coupling", "program": "dft", "known_error": "In our tests on 54 crystals with direct gaps over 1.2 eV, it missed the refractive index measured below the gap by 3% on average, while Abbe numbers were about a quarter too high, and absorption near the edge was often only half the measured."}, "notes": ["The onsets share the error of HSE06's gap. In our tests on 150 semiconductors to which it gave 1 to 4 eV, HSE06 missed the measured gap by 0.3 eV on average, and was up to about 1 eV too narrow in ionic ones."], "caution": "Some of these results are doubtful; see the notes after them.", "values": {"refractive_index_at_long_wavelengths": 2.52, "electronic_permittivity": 6.36, "refractive_index_at_589_nm": 2.89, "refractive_index_at_589_nm_by_polarisation": {"at 7° from a": 2.82, "nearly perpendicular to the ab plane": 2.91, "along b": 2.93}, "birefringence_at_long_wavelengths": 0.077, "birefringence_at_589_nm": 0.112, "abbe_number": null, "onset_of_direct_absorption_at_1_per_μm_eV": 1.61, "onset_above_band_gap_eV": 0.11, "onset_of_direct_absorption_at_10_per_μm_eV": 2.45, "direct_absorption_at_589_nm_per_μm": 6.2, "efficiency_of_an_ideal_solar_cell_0.5_μm_thick_by_direct_absorption_percent": 28.6}, "structure": {"cell": {"a": 10.289, "b": 17.742, "c": 7.79, "beta": 91.97}, "sites": [["K", "4a", 0, 0.0713, 0], ["K", "4a", 0.0809, 0.2362, 0.7033], ["K", "4a", 0.0893, 0.4275, 0.5467], ["K", "4a", 0.2971, 0.3547, 0.0216], ["Ba", "4a", 0.2877, 0.0269, 0.6988], ["Ba", "4a", 0.4996, 0.2371, 0.7072], ["Sn", "4a", 0.2962, 0.1666, 0.3184], ["P", "4a", 0.0886, 0.097, 0.4061], ["P", "4a", 0.2891, 0.3017, 0.421], ["P", "4a", 0.298, 0.16, 0.9888], ["P", "4a", 0.4953, 0.0958, 0.4403]], "relaxed_in": "r²SCAN+rVV10", "starting_structure": "a calculated one from the Materials Project"}, "ground_state": {"method": "r²SCAN+rVV10", "program": "dft", "energy_above_hull_meV_per_atom": 0, "magnetic_order": "none"}, "notes_on_the_results": {"notes": ["Every transition is moved up by 0.45 eV, which makes the least direct gap 1.49 eV, as in HSE06. That is also its band gap.", "The transition across r²SCAN+rVV10's least direct gap, at Γ, is weak: its Kane energy 2|p|²/m is 0.81 eV, as a mean over polarisations. That is summed over the 2 transitions within about 0.03 eV of the lowest. The first transition at that point whose mean Kane energy is 1 eV or more lies 0.19 eV higher.", "Some polarisation reaches 1 per μm at 1.51 eV, and at 1.70 eV all of them do, a spread of 0.18 eV. The first polarisation lies at 19° from c and the last at 12° from a, 85° apart.", "Up to 8 eV, the mean ε₂, smoothed by 0.1 eV, has a peak of 8.4 at 4.7 eV.", "Light of 589 nm lies above the direct gap, so the index there is the real part of a complex one, which we haven't tested and which can change fast with the wavelength. The mean index rises by 0.1682 from 656 to 486 nm, for an Abbe number of 11.2, which doesn't count, since the crystal absorbs at or near those wavelengths.", "Sunlight (AM1.5G) offers 29.3 mA/cm² above the band gap of 1.49 eV, of which a film 500 nm thick on a mirror, with no reflection at its front, absorbs 26.1. With only the radiative loss of a perfect absorber with that gap, a film's efficiency would be 28.6%.", "The remaining notes are on the crystal's structure and ground state.", "At its size, the gap in r²SCAN+rVV10 is typically 20 to 40% too narrow, by our tests, and can be under half the real one."]}, "run_times": {"this_property": ["HSE06 single point with band energies (22 atoms, 20 k-points, bands at 3 k-points): 67 s on 32 vCPUs (Intel Xeon).", "r²SCAN+rVV10 single point with independent-particle optics (22 atoms, 24 k-points, 12-point k-mesh for the optics, 233 bands, k·p interpolation between the k-points): 58 s on 16 vCPUs (Intel Xeon).", "r²SCAN+rVV10 single point with independent-particle optics (22 atoms, 24 k-points, 1 k-point for the optics, 56 empty bands): 39 s on 16 vCPUs (Intel Xeon).", "Together these used 62 vCPU-minutes."]}}